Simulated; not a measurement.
{"formula": "Bi3SbS6", "space_group": "P2_1/m", "property": "Seebeck coefficient against doping and temperature", "of": {"carriers": "electrons"}, "method": {"name": "Boltzmann equation at a constant relaxation time, on HSE06's bands with spin–orbit coupling, as our own script fitted them to its levels and r²SCAN's", "program": "The DFT code and BoltzTraP2 26.3.1", "known_error": "In our tests on 16 doped crystals with gaps under 1 eV in r²SCAN, it missed 66 measured coefficients by 20 μV/K in the median, and nine in ten by under 70. Our checks add no k-points between the lines that a note describes, so a value can occasionally be off by several times what they show, above all where many bands cross near an edge, as in a supercell."}, "notes": ["Each mass is that of one parabolic band with as many electrons and the same conductivity or Seebeck coefficient. Those are of the electrons alone, and count the undoped crystal's own among them.", "The values without an axis are for grains of all orientations side by side. In so low a symmetry the axes are the conductivity's principal ones, which are found anew at each doping and temperature.", "While one sign of carrier conducts, the coefficient depends on how the relaxation time changes with energy, and not on its length. The second set of values has scattering in proportion to the density of states, which in doped crystals missed measurements by more, nearly always falling short, and sometimes had the wrong sign.", "The highest power factor is sought among the dopings of 10¹⁷ to 10²¹ per cm³ that give the coefficient the carriers' own sign, and leave the Fermi level within 0.5 eV of the gap.", "Doping only moves the Fermi level in the static crystal's bands, which is crude at 10²¹ per cm³. Phonon drag and polarons are left out, and whether the crystal can be so doped or so heated isn't calculated.", "The remaining notes are on the crystal's structure and ground state.", "Without spin–orbit coupling, the gap in r²SCAN+rVV10 of a compound of Pb, Bi or Po can be far wider than the real one, as it is in PbTe and Bi₂Te₃.", "With spin–orbit coupling a gap in r²SCAN+rVV10 is usually too narrow, so it needn't be nearer the real one than the gap without."], "values": {"net_doping_per_cm3": [1e+18, 1e+19, 1e+20, 1e+21], "seebeck_coefficient_microvolt_per_K": {"300 K": [-452, -259, -94, -30], "600 K": [-538, -341, -154, -45], "900 K": [-579, -391, -199, -61]}, "seebeck_coefficient_with_scattering_by_density_of_states_microvolt_per_K": {"300 K": [-388, -199, -53, -11], "600 K": [-482, -286, -105, -16], "900 K": [-532, -338, -149, -20]}, "seebeck_coefficient_by_axis_microvolt_per_K": {"best conducting": {"300 K": [-454, -262, -100, -26], "600 K": [-548, -352, -167, -44], "900 K": [-592, -403, -212, -62]}, "second": {"300 K": [-455, -262, -87, -34], "600 K": [-526, -328, -134, -36], "900 K": [-562, -370, -176, -41]}, "third": {"300 K": [-428, -236, -88, -59], "600 K": [-522, -325, -140, -94], "900 K": [-555, -378, -188, -119]}}, "conductivity_over_relaxation_time_1e18_per_ohm_m_s": {"300 K": [0.066, 0.65, 5.4, 22], "600 K": [0.051, 0.5, 4.3, 21], "900 K": [0.041, 0.4, 3.6, 20]}, "conductivity_over_relaxation_time_by_axis_1e18_per_ohm_m_s": {"best conducting": {"300 K": [0.11, 1.1, 8.9, 45], "600 K": [0.086, 0.85, 7.7, 45], "900 K": [0.074, 0.72, 6.7, 43]}, "second": {"300 K": [0.073, 0.72, 6.0, 18], "600 K": [0.054, 0.53, 4.4, 16], "900 K": [0.04, 0.39, 3.3, 14]}, "third": {"300 K": [0.018, 0.17, 1.2, 3.0], "600 K": [0.012, 0.12, 0.93, 3.5], "900 K": [0.009, 0.086, 0.74, 4.0]}}, "undoped_seebeck_coefficient_microvolt_per_K": {"600 K": -619, "900 K": -417}, "undoped_seebeck_coefficient_with_scattering_by_density_of_states_microvolt_per_K": {"600 K": -960, "900 K": -645}, "undoped_seebeck_coefficient_by_axis_microvolt_per_K": {"best conducting": {"600 K": -600, "900 K": -422}, "second": {"600 K": -762, "900 K": -510}, "third": {"600 K": -253, "900 K": -85}}, "undoped_conductivity_over_relaxation_time_1e18_per_ohm_m_s": {"600 K": 9.3e-05, "900 K": 0.0068}, "undoped_conductivity_over_relaxation_time_by_axis_1e18_per_ohm_m_s": {"best conducting": {"600 K": 0.00016, "900 K": 0.012}, "second": {"600 K": 9.1e-05, "900 K": 0.0062}, "third": {"600 K": 2.7e-05, "900 K": 0.0019}}, "undoped_carriers_of_each_sign_per_cm3": {"600 K": 1500000000000000.0, "900 K": 1.4e+17}, "fermi_level_above_the_conduction_band_bottom_eV": {"300 K": [-0.07, -0.01, 0.09, 0.36], "600 K": [-0.21, -0.08, 0.06, 0.35], "900 K": [-0.36, -0.18, 0.01, 0.34]}, "conductivity_mass_in_electron_masses": {"300 K": [0.42, 0.43, 0.53, 1.3], "600 K": [0.56, 0.57, 0.65, 1.3], "900 K": [0.7, 0.71, 0.79, 1.4]}, "seebeck_mass_in_electron_masses": {"300 K": [0.73, 0.73, 0.72, 0.99], "600 K": [0.71, 0.71, 0.68, 0.76], "900 K": [0.7, 0.7, 0.69, 0.69]}, "highest_power_factor_over_relaxation_time_1e10_W_per_m_K2_s": {"300 K": 5.7, "600 K": 10, "900 K": 14}, "doping_at_that_power_factor_per_cm3": {"300 K": 4e+19, "600 K": 8e+19, "900 K": 1e+20}, "seebeck_coefficient_at_that_power_factor_microvolt_per_K": {"300 K": -155, "600 K": -175, "900 K": -176}, "gap_of_these_bands_eV": 1.19}, "structure": {"cell": {"a": 11.704, "b": 3.963, "c": 11.736, "beta": 107.53}, "sites": [["Bi", "2e", 0.0379, 0.25, 0.335], ["Bi", "2e", 0.4245, 0.25, 0.8485], ["Bi", "2e", 0.6555, 0.25, 0.571], ["Sb", "2e", 0.8138, 0.25, 0.0152], ["S", "2e", 0.0436, 0.25, 0.8898], ["S", "2e", 0.2293, 0.25, 0.2636], ["S", "2e", 0.3933, 0.25, 0.0678], ["S", "2e", 0.4298, 0.25, 0.6042], ["S", "2e", 0.7494, 0.25, 0.2005], ["S", "2e", 0.8746, 0.25, 0.5114]], "relaxed_in": "r²SCAN+rVV10", "starting_structure": "a calculated one from the Alexandria database"}, "ground_state": {"method": "r²SCAN+rVV10", "program": "dft", "energy_above_hull_meV_per_atom": 32, "magnetic_order": "none"}, "notes_on_the_results": {"notes": ["The bands are r²SCAN's, corrected by a fit to HSE06's own levels at 36 k-points. Near the edges the fit misses a point that is left out of it by about 5 meV, on average.", "The bands have a gap of 1.19 eV, against a gap of 0.91 eV in r²SCAN with spin–orbit coupling.", "Within 0.3 eV of their bottom, the conduction bands have minima at a point near k = (0.28, 0, −0.11) (2 valleys) and at Γ (one valley, 0.25 eV higher). Here k is in the reciprocal axes of the conventional cell. Valleys with a barrier of under 15 meV between them count as one. Where two bands cross, the interpolation can make the crossing look like a valley.", "The sums count the calculated bands' states within 1.2 eV of the band edges, with BoltzTraP2's limit on the Fermi function's argument (fd._FD_XMAX) set to 60. For the second set, our script finds the mean squared velocity at each energy in bins of 0.005 meV, on up to eight randomly shifted k-meshes.", "BoltzTraP2 interpolated the bands from 563 k-points that symmetry leaves distinct, and misses further points near the edges by about 2 meV. The crystal's lattice planes lie up to 11.2 Å apart, so each k-point near a band edge was put on a line of 12 across the zone, at right angles to those planes. As a check, the sums were repeated with lines of half as many, and with a Fourier series that is smoother from one line to the next, each time with other random shifts. That changes the given tables of Seebeck coefficients and conductivities by 2% or less, with a coefficient's size taken as at least 86 μV/K and at most 500.", "The undoped values hang on the gap, and the coefficient above all on the assumption that electrons and holes have the same relaxation time. At 600 K they hold only for a perfect crystal, since a real one's defects can outnumber so few carriers. At 300 K so few carriers cross the gap that they aren't given."]}, "run_times": {"this_property": ["r²SCAN single point (20 atoms, 18 k-points): 9 s on 4 vCPUs (AMD EPYC).", "r²SCAN single point (20 atoms, 84 k-points): 10 s on 16 vCPUs (AMD EPYC).", "r²SCAN single point with band energies, 3 runs (20 atoms, 18 k-points): from 8 s (bands at 26 k-points) to 19 s (bands at 72 k-points) on 16 vCPUs (AMD EPYC), summing to 37 s.", "r²SCAN+SOC single point with band energies, 6 runs (20 atoms, 18 k-points): from 13 s (bands at 6 k-points) to 75 s (bands at 76 k-points) on 16 vCPUs (AMD EPYC), summing to 5.3 min.", "Gaussian-process model of a hybrid's correction to the bands, 3 runs: 2 to 3 s each on 4 vCPUs (Intel Xeon), summing to 7 s.", "HSE06+SOC single point with band energies, 5 runs (20 atoms, 15 k-points, bands at 6 k-points, light settings): 73 s to 1.9 min each on 32 vCPUs (AMD EPYC), summing to 8.3 min.", "r²SCAN+SOC single point with band energies, 4 runs (20 atoms, 18 k-points): from 2.2 min (bands at 78 k-points) to 11 min (bands at 77 k-points) on 16 vCPUs (Intel Xeon), summing to 20 min.", "BoltzTraP2, band interpolation and Boltzmann transport, 3 runs (20 atoms, 15 bands): from 12 s (563 irreducible k-points) to 14 s (449 irreducible k-points) on 4 vCPUs, summing to 38 s.", "BoltzTraP2, band interpolation and search for valleys (20 atoms, 15 bands, 259 irreducible k-points): 3 s on 4 vCPUs (Intel Xeon).", "Together these used 12 vCPU-hours."]}}